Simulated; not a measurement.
{"formula": "Ag3F8", "space_group": "P2_1/c", "property": "surface energy and band edges", "of": {"face": "(1 0 -1)", "termination": "AgF3, with half a plane of F at 0.18 Å and Ag at 1.40 Å beneath it as cut"}, "method": {"name": "r²SCAN on a slab", "program": "dft", "known_error": "Magnets with a gap are untested, and on ten faces of other crystals ionisation energies were on average 0.8 eV too low in r²SCAN and 0.4 eV off in HSE06, and up to 1.7 and 1.1 too low."}, "notes": ["The slab was started in the crystal's magnetic order, and no other was tried at the face.", "The moments are sizes, for each element's outermost atoms, however deep those lie. Each is within a sphere whose radius is about 0.4 of its atom's shortest bond, so a change in that bond at the face changes the value by that alone.", "The cut isn't flat, but goes round some atoms.", "The cut breaks 3.3 Ag–F (2.47 Å) bonds per nm², besides 3.3 Ag–F (2.69 Å) contacts, for the two new faces together.", "The slab's atoms weren't shaken in DFT, so any distortion that orders the orbitals at the face may have been missed. In our tests with a U on six faces whose ions have a choice of orbitals, shaking lowered two surface energies, by 12 and 23%.", "The slab is bare and stoichiometric. A learned potential (PET-OMat) chose its cut and starting positions, from which r²SCAN relaxed it, with its middle held. A reconstruction may have been missed.", "The remaining notes are on the crystal's structure and ground state.", "r²SCAN can choose the wrong magnetic order, or give one to a crystal that really has none."], "caution": "The crystal's structure or ground state is in some doubt; see the notes after the results.", "structure": {"cell": {"a": 4.952, "b": 11.155, "c": 6.961, "beta": 128.99}, "sites": [["Ag", "2a", 0, 0, 0], ["Ag", "4e", 0.2506, 0.1855, 0.5218], ["F", "4e", 0.0522, 0.7183, 0.7695], ["F", "4e", 0.0894, 0.0347, 0.3373], ["F", "4e", 0.4173, 0.1679, 0.208], ["F", "4e", 0.4621, 0.5928, 0.6711]], "relaxed_in": "r²SCAN", "starting_structure": "a measured one from the Crystallography Open Database", "slab": {"atoms": 220, "thickness_A": 24.6, "surface_cell": {"a": 10.88, "b": 11.16, "gamma": 90.0}}}, "values": {"surface_energy_J_per_m2": 0.24, "ionisation_energy_eV": 8.73, "electron_affinity_eV": 7.9, "gap_at_face_eV": 0.83, "tensile_surface_stress_averaged_over_directions_N_per_m": -0.1, "outer_atoms_move_out_from_slab_middle_A": {"Ag": -0.06, "F": {"least": -0.09, "greatest": 0.13}}, "moment_within_spheres_of_topmost_atoms_μB": {"Ag": 0.0}, "their_moment_within_spheres_in_the_crystal_μB": {"Ag": 0.0}}, "ground_state": {"method": "r²SCAN", "program": "dft", "energy_above_hull_meV_per_atom": 0, "magnetic_order": "antiferromagnetic", "kind_of_order_is_decided_in_this_method": false}, "notes_on_the_results": {"notes": ["HSE06 wasn't run on this slab, and so gives no band edges, but it gives the crystal a gap of 2.49 eV.", "Another cut of this face gives 0.32 J/m².", "The remaining notes are on the crystal's structure and ground state.", "The magnetic order is undecided, since the lowest states are too close to rank with confidence.", "The gap depends on the order: in r²SCAN and on the same k-points, another state, with a net moment of 1.0 μB per formula unit, has a gap that is 0.11 eV narrower.", "Without a U, the gap in r²SCAN of a compound with moments on an open d shell can be several times too narrow."]}, "run_times": {"this_property": ["The learned potential PET-OMat, first guess at the structure, which DFT may not use (44 atoms): 13 s on 4 vCPUs (AMD EPYC).", "The learned potential PET-OMat, screening and relaxations of candidate slabs, 5 runs: from 10 s (at most 96 atoms) to 14 min (at most 194 atoms, 10 faces) on 16 vCPUs, summing to 23 min.", "r²SCAN relaxation in a fixed cell, 5 runs (spin-polarised, cell with vacuum): from 5.8 min (88 atoms, 15 k-points, 8 steps) to 25 min (132 atoms, 15 k-points, 17 steps) on 16 vCPUs (AMD EPYC), summing to 54 min.", "r²SCAN relaxation in a fixed cell, 3 runs (220 atoms, 6 k-points, spin-polarised, cell with vacuum): from 7.4 min (5 steps) to 11 min (9 steps) on 32 vCPUs (AMD EPYC), summing to 28 min.", "r²SCAN single point, 11 runs (spin-polarised): from 43 s (44 atoms, 63 k-points) to 15 min (220 atoms, 9 k-points, cell with vacuum) on 16 vCPUs (AMD EPYC), summing to 49 min.", "r²SCAN single point (220 atoms, 9 k-points, spin-polarised, cell with vacuum): 6.9 min on 32 vCPUs (AMD EPYC).", "r²SCAN single point with band energies (220 atoms, 9 k-points, bands at 14 k-points, spin-polarised, cell with vacuum): 16 min on 32 vCPUs (AMD EPYC).", "r²SCAN single point with band energies, 5 runs (spin-polarised): from 17 s (44 atoms, 12 k-points, bands at 1 k-point) to 24 min (220 atoms, 9 k-points, bands at 14 k-points, cell with vacuum) on 16 vCPUs (AMD EPYC), summing to 54 min.", "HSE06 single point with band energies (44 atoms, 12 k-points, bands at 3 k-points, spin-polarised): 2.2 min on 32 vCPUs (AMD EPYC).", "HSE06 single point (88 atoms, 8 k-points, spin-polarised, cell with vacuum): 23 min on 16 vCPUs (AMD EPYC).", "Together these used 83 vCPU-hours.", "These runs were for 4 cuts of its faces together."]}}